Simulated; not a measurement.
{"formula": "Hf2ZrPd4Sb4", "space_group": "I-42m", "property": "relaxed structure and formation energy", "method": {"name": "r²SCAN", "program": "our DFT code", "known_error": "On compounds other than oxides and halides in our tests, it missed measured formation enthalpies by 0.06 eV per atom and volumes by 1.6% on average. Its competing phases and elements may have used one too. Put on one zero, their energies agreed within 0.13 meV per atom in nine of ten, but about one magnetic run in fifty ended in another state."}, "notes": ["A learned potential took the relaxation's first steps, and DFT finished it. No distortion of lower symmetry was looked for, except any that an order of spins or orbitals brings, so the crystal may be unstable against one.", "The values with spin–orbit coupling rest on a further run, with no atom moved. All the others leave it out.", "The hull is built from a list of measured and predicted phases of these elements, in the same method. Most of those were relaxed by a learned potential and then loosely by DFT, which in a few left the potential's cell as it was.", "In our tests the cohesive energies of 22 transition metals missed by 0.4 eV per atom on average, and a compound carries its elements' errors in proportion.", "A label such as Sb1 counts that element's sites, in the structure's order.", "Our list of phases has no other structure of this formula, so none was compared."], "caution": "Some of these results are doubtful; see the notes after them.", "structure": {"cell": {"a": 6.336, "c": 12.452}, "sites": [["Hf", "4d", 0, 0.5, 0.25], ["Zr", "2a", 0, 0, 0], ["Pd", "8i", 0.2407, 0.2407, 0.13], ["Sb", "4c", 0, 0.5, 0], ["Sb", "4e", 0, 0, 0.2606]], "relaxed_in": "r²SCAN", "before_relaxation": {"source": "a calculated one from the Open Quantum Materials Database", "space_group": "I-42m", "cell": {"a": 6.351, "c": 12.503}, "sites": [["Hf", "4d", 0, 0.5, 0.25], ["Zr", "2a", 0, 0, 0], ["Pd", "8i", 0.2414, 0.2414, 0.1299], ["Sb", "4c", 0, 0.5, 0], ["Sb", "4e", 0, 0, 0.2604]]}}, "values": {"formation_energy_eV_per_atom": -0.779, "energy_above_hull_meV_per_atom": 0, "cohesive_energy_eV_per_atom": 4.87, "band_gap_eV": 0.82, "gap_is_direct": false, "least_direct_gap_eV": 1.06, "density_g_per_cm3": 9.04, "volume_Å3_per_atom": 22.72, "magnetic_order": "none", "formation_energy_with_spin_orbit_eV_per_atom": -0.776, "band_gap_with_spin_orbit_eV": 0.81, "least_direct_gap_with_spin_orbit_eV": 1.03, "dimensions_of_bonding": 3, "is_polar": false, "nearest_neighbours_Å": {"Hf–Pd": 2.69, "Pd–Sb": 2.69, "Zr–Pd": 2.7}, "neighbours": {"Hf": "4 Pd at 2.69 Å and 6 Sb (2 at 3.11 and 4 at 3.17 Å)", "Zr": "4 Pd at 2.70 Å and 6 Sb (4 at 3.17 and 2 at 3.24 Å)", "Pd": "4 Sb (1 at 2.69, 1 at 2.70 and 2 at 2.77 Å), 2 Hf at 2.69 Å and 1 Zr at 2.70 Å", "Sb1": "4 Pd at 2.77 Å, 2 Hf at 3.11 Å and 2 Zr at 3.17 Å", "Sb2": "4 Pd (2 at 2.69 and 2 at 2.70 Å), 4 Hf at 3.17 Å and 1 Zr at 3.24 Å"}, "lowest_mixture_of_other_formulas": [{"formula": "Hf3Pd4Sb4", "space_group": "I-42m", "share_of_atoms": 0.667, "formation_energy_eV_per_atom": -0.753, "structure_is_from": "OQMD"}, {"formula": "Zr3Pd4Sb4", "space_group": "I-42m", "share_of_atoms": 0.333, "formation_energy_eV_per_atom": -0.832, "structure_is_from": "OQMD"}], "energy_above_that_mixture_meV_per_atom": 0}, "repeats": [{"of": "relaxation and ground state", "report": ["VASP relaxed Hf₂ZrPd₄Sb₄ again in r²SCAN, from our DFT code's structure but with its own starting spins, with VASP's own PAW files and energies of the elements. Our DFT code's values are in brackets.", "It has space group I-42m, with a = 6.334 Å (6.336 Å), c = 12.448 Å (12.452 Å), and no atom shifted by more than 0.006 Å within the cell.", "Formation energy: −0.782 eV per atom (−0.779).", "Volume: 22.70 Å³ per atom (22.72).", "Gap: 0.83 eV (0.82)."], "run_times": {"this_calculation": ["The learned potential PET-OMat, finite-difference Hessian to precondition DFT's relaxation (11 atoms): 11 s on 4 vCPUs (Intel Xeon)."]}}], "notes_on_the_results": {"notes": ["The formation energy is relative to hcp Hf, ω-Zr (lower in r²SCAN than its usual form), fcc Pd (ferromagnetic in r²SCAN, unlike the real metal; the moments lower it by about 10 meV per atom) and rhombohedral Sb.", "No moments survive from a start with parallel spins.", "The band gap is indirect, from Γ to the zone-boundary point k = (0, 0, 1). The least direct gap lies at Γ. Here k is in the reciprocal axes of the conventional cell.", "Without spin–orbit coupling, a narrow gap in r²SCAN of a compound of Sb, Te, Hg or Tl can be too wide as well as too narrow."]}, "run_times": {"relaxation_and_ground_state": ["The learned potential PET-MAD, first guess at the structure, which DFT may not use (11 atoms): 14 s on 4 vCPUs (AMD EPYC).", "Our DFT code, r²SCAN single point, 4 runs (11 atoms): from 16 s (75 k-points) to 26 s (6×6×6 k-mesh) on 4 vCPUs (AMD EPYC), summing to 86 s.", "Our DFT code, r²SCAN relaxation (11 atoms, 75 k-points, 5 steps): 27 s on 4 vCPUs (AMD EPYC).", "Our DFT code, r²SCAN single point with band energies, 2 runs (11 atoms, 5×5×5 k-mesh): 18 s (bands at 6 k-points) and 50 s (bands at 62 k-points) on 4 vCPUs (AMD EPYC).", "Our DFT code, r²SCAN+SOC single point with band energies (11 atoms, 75 k-points, bands at 9 k-points): 23 s on 16 vCPUs (AMD EPYC).", "Together these used 19 vCPU-minutes."]}}